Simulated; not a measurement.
{"formula": "AlN", "space_group": "F-43m", "property": "barrier to an ion's migration", "of": {"ion": "Al", "charge": 3, "mechanism": "vacancy", "path": "the easiest"}, "method": {"name": "HSE06 in a supercell, on paths from nudged elastic bands in the learned potential PET-MAD", "program": "The DFT code, with UPET 0.3.1 and ASE 3.30 for the paths", "known_error": "In our tests on 21 barriers of charged defects in insulators, nearly all of them vacancies, HSE06 missed the measured one by 0.16 eV on average and was too low in 17, where r²SCAN missed by 0.13 eV; none of those had a charge of over 2, for which supercells err more."}, "notes": ["The barrier is the least energy, above the lowest form of one isolated vacancy, at which the hops that were found join into an endless path. The energy to make the vacancy, its binding to other defects, and zero-point motion are left out.", "The potential's own figures come from structures that the learned potential PET-MAD relaxed and DFT didn't. The potential was trained on r²SCAN, and has no notion of charge.", "HSE06 samples the supercell's whole zone with one special k-point.", "Within one search, any second potential only recalculates the energies, with no atom moved, and its figures aren't given here.", "The search follows a limited number of forms and hops, and can miss a lower path.", "Fixed settings of the search for hops, unless a run says otherwise: BFGS relaxes the defect's forms to 0.015 eV/Å or for 150 steps, whichever comes first. Each hop is first relaxed halfway along, in up to 5 of the roomiest ways past the atoms in between. Only hops that may bear on a barrier, and a few more, get a band, by one of those ways. Another way gets one only if its middle lies below that band's top, so a lower way can be missed. A band starts with 5 to 9 images between its ends, and has springs of 1 eV/Å² and the improved tangent. FIRE moves it to 0.3 eV/Å or for 25 steps, and then, with its top image climbing and looser limits for the others, to 0.04 eV/Å or for 80 steps. A band that passes a resting place is split there. A top image that hasn't settled is then moved on its own, by BFGS. A hop is given up if its ends relax to other places, if over 0.12 eV/Å is left on its top image, or if an atom jumps over 2.2 Å between images. In a larger cell BFGS relaxes each form and saddle to 0.01 eV/Å or for 110 steps, with a saddle kept from moving along its unstable mode, or along its band if none is found. It counts as lost there if its fastest atom's distance to one of its 4 nearest neighbours changes by over 0.3 Å. Any band still running 120 minutes into the search is stopped, and so is any relaxation at 180 minutes.", "Fixed settings of the denser bands in PET-MAD: up to 12 hops that still have no saddle, and may decide the easiest path or the barrier that was asked for, get such bands from two starts, and keep the lower. Those have 7 to 35 images between their ends, whatever number the run has set, and springs of 5 eV/Å². FIRE moves them whole for up to 250 steps, and only then do their top images climb, by BFGS. They are given up 220 minutes into the search, and in this potential the search's other two limits on time are 180 minutes longer than usual.", "Fixed settings of DFT's correction of a hop: it takes up to 10 quasi-Newton steps, which start from the potential's force constants and move no atom over 0.2 Å. They end once the next is predicted to change the energy by under 0.02 eV, or 0.06 after the last that is allowed, and that change is added. A saddle whose first forces reach 0.15 eV/Å (rms) is also tested by a step off it, if any step is left. HSE06 takes its own such steps after the semilocal functional's, from that one's geometry and force constants wherever it has settled the cell.", "The remaining notes are on the crystal's structure and ground state.", "The gap in r²SCAN is typically 20 to 30% too narrow, by our tests."], "caution": "Some of these results are doubtful; see the notes after them.", "values": {"barrier_eV": 2.3, "path_crosses_the_crystal": "in all three directions", "hops_calculated_in_DFT": [{"between": "two Al sites", "length_Å": 3.09, "direction": "along ⟨110⟩", "saddle_above_the_lowest_form_eV": 2.3}], "neighbours_of_the_moving_ion": {"at_the_limiting_saddle": "1 N at 1.75 Å, 4 more N at 2.22 Å and 2 Al at 2.56 Å", "nearest_other_atom_there": "N at 3.02 Å", "nearest_N_there_had_they_not_moved": "1.46 Å", "nearest_N_when_it_is_on_its_lattice_site": "4 at 1.89 Å"}, "by_the_learned_potential_alone": {"barrier_without_size_correction_eV": null, "energies_along_the_limiting_hop_without_size_correction_eV": [0.0, 1.15, 1.45, 1.71, 1.43, 1.13, 0.0], "limiting_hop_bows_by_Å": 0.3}}, "structure": {"cell": {"a": 4.37}, "sites": [["Al", "4a", 0, 0, 0], ["N", "4c", 0.25, 0.25, 0.25]], "relaxed_in": "r²SCAN", "starting_structure": "a calculated one from the Materials Cloud three-dimensional crystals database, as copied in the data set Massive Atomic Diversity"}, "ground_state": {"method": "r²SCAN", "program": "dft", "energy_above_hull_meV_per_atom": 24, "magnetic_order": "none"}, "notes_on_the_results": {"notes": ["The supercell has 54 atoms and repeats every 9.3 Å, with the crystal's lattice held. The vacancy is made by removing Al³⁺, against a uniform background charge, so no polaron goes with it. A real vacancy may take a lower charge than that. The lattice is r²SCAN's, and HSE06's own could give another barrier. The potential has no notion of charge, so its own energies may be those of another charge.", "The barrier isn't corrected for the strain between the defect and its periodic copies, which is often worth 0.1 eV. The potential's correction, from a cell of 324 atoms (16.1 Å), wasn't applied, since its energies shift there against each other by up to 0.42 eV, which is more than strain would explain, so the cell's size may matter more than usual. With the larger cell's energies, the potential's own barrier would go from 1.71 to 2.14 eV. No elastic band was run there, and its forms and saddles were only relaxed again, so one of them may have turned into another. By a sum over point charges, the charge's interaction with its copies makes the barrier too high by about 2.3 eV divided by the static permittivity, which wasn't calculated.", "For comparison, r²SCAN by the DFT code puts the limiting saddle 2.31 eV above the same form of the vacancy, in the same supercell, where HSE06 has 2.30.", "On the vacancy and the saddle as r²SCAN had relaxed them, HSE06 found forces of 0.05 and 0.07 eV/Å (rms), for which the change from relaxing, under 0.02 eV, was only estimated.", "Of 2 candidate hops, the potential has a finished band for 1. Those with no finished band include one of 4.37 Å along ⟨100⟩, whose roughly relaxed middle lies at 4.55 eV.", "The potential's own barrier has no value, since the top of a hop that may decide the barrier changes from 1.71 to 2.14 eV between supercells of 54 and 324 atoms. Taken as they stand, its energies give 1.71 eV in this supercell.", "The remaining notes are on the crystal's structure and ground state.", "The crystal lies 24 meV per atom above another structure of this formula, a measured one (COD 9008860) in space group P6_3mc."]}, "run_times": {"this_property": ["HSE06 single point, 3 runs: from 4 s (2 atoms, 5×5×5 k-mesh) to 16 s (53 atoms, 1 k-point, charged cell) on 16 vCPUs (AMD EPYC), summing to 35 s.", "r²SCAN single point, 8 runs: from 4 s (2 atoms, 5×5×5 k-mesh) to 11 s (53 atoms, 1 k-point, charged cell) on 4 vCPUs (AMD EPYC), summing to 73 s.", "The learned potential PET-MAD, relaxations and nudged elastic bands for a vacancy's hops, then single points of the smaller cell in PET-OMat (53 atoms, at least 1 path, minima and saddles relaxed again with 323 atoms): 73 s on 16 vCPUs (AMD EPYC).", "The learned potential PET-MAD, finite-difference Hessian to precondition DFT's steps, 2 runs (53 atoms): 52 to 54 s each on 4 vCPUs (AMD EPYC).", "r²SCAN single point, 2 runs (53 atoms, 1 k-point, charged cell): 10 to 11 s each on 4 vCPUs (AMD EPYC).", "Together these used 42 vCPU-minutes."]}}